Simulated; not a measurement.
{"material": "amorphous Sm₀.₇Nb₀.₃O₁.₈ on 4H-SiC", "family": "amorphous insulators on GaN and silicon carbide", "design": {"channel": "4H-SiC", "host": "Sm", "guest": "Nb", "share": 0.3, "nitrogen": 0}, "what": "one periodic stack of amorphous Sm₀.₇Nb₀.₃O₁.₈ and 4H-SiC(0001), with two interfaces", "formula": "Nb9Sm21C120H24O66Si120", "method": "Quenched from the melt with the learned potential PET-MAD, and partly relaxed in r²SCAN (our DFT code) with the channel's inner planes held. The barriers use this stack's line-up, HSE06 edges for the channel, and dielectric-dependent PBE0 edges for the vibrating glass. The channel is two mirrored halves, whose backs are capped with hydrogen and face each other across a gap.", "check_against_measurements": {"summary": "Barriers for holes were compared with 18 photoemission values from three groups, mostly of simple oxides on GaN. A change of insulator within one group's values was 0.63 eV off, against 1.03 eV for predicting no change, but among the metal oxides alone it was hardly better than predicting no change. Barriers for electrons failed the same check (1.6 eV off, no better than no change), and oxynitrides, the interface's own dipole and the other properties are unchecked.", "properties": {"barrier for holes": {"bar": "missed, with an error in a change of 0.63 eV, where 0.5 was allowed and predicting no change gives 1.03", "least_change_taken_as_resolved": "0.65 eV"}}, "failed": {"barrier for electrons": "an error in a change of 1.63 eV, against a bar of 0.50 and 1.60 for predicting no change"}}, "known_limit": "Against 12 measured cases on GaN and SiC, ten of this method's conduction edges were within about 0.8 eV, as often high as low. MgO's was about 3 eV too low, and that of an oxide of Al and Ti 1.5 eV too high. So a change in the barrier for electrons between insulators was no better than predicting none. Where our DFT code holds a lanthanide's 4f shell in the core, it uses pslibrary's PAW files with an added f projector. That projector was set by agreement with VASP, so a repeat in VASP isn't wholly independent.", "caveats": ["The learned potential treated Sm as Y. DFT has Sm with its 4f shell in the core, so the edges leave out any 4f levels.", "By our own rule, a cell is partly crystallised if its cations' strongest Bragg peak is over half a perfect crystal's. Glassy ones have 0.15 to 0.4 of it, and some lie between.", "The hybrid's gaps of these glasses can miss those of real films by about 2 eV either way. Silica's is 9.9 eV against a measured 8.9 (Afanas'ev and Stesmans, 2000), and MgO's barriers on GaN are 2.3 eV for holes and 0.1 for electrons, against a measured 1.2 and 2.8 (Supardan and colleagues, 2019)."], "quench_ps": 13.8, "partly_crystallised": false, "strongest_bragg_peak_of_the_cations": 0.272, "barriers_ev": {"electrons": 0.043, "holes": 2.199}, "r2scan_gap_at_one_k_point_ev": 1.708, "largest_force_left_ev_angstrom": 0.387, "structure_from_learned_potential": {"lattice_angstrom": [[9.228, 5.328, 0.0], [-9.228, 5.328, 0.0], [0.0, 0.0, 43.587]], "sites_fractional": [["Si", 0.0009, 0.5012, 0.6305], ["Si", 0.1669, 0.8349, 0.6286], ["Si", 0.9994, 0.9968, 0.6276], ["Si", 0.1622, 0.3285, 0.6281], ["Si", 0.3325, 0.6685, 0.6281], ["Si", 0.3327, 0.1667, 0.6275], ["Si", 0.4997, 0.5004, 0.6287], ["Si", 0.6668, 0.8349, 0.6307], ["Si", 0.501, 0.0018, 0.6295], ["Si", 0.6631, 0.3322, 0.6282], ["Si", 0.8378, 0.6704, 0.6296], ["Si", 0.8329, 0.1724, 0.6278], ["C", 0.1655, 0.6678, 0.6145], ["C", 0.3334, 0.0003, 0.6143], ["C", 0.1653, 0.1642, 0.6137], ["C", 0.332, 0.4991, 0.615], ["C", 0.5011, 0.8344, 0.6147], ["C", 0.4988, 0.3345, 0.6138], ["C", 0.668, 0.6677, 0.6154], ["C", 0.8333, 0.0019, 0.6152], ["C", 0.6649, 0.1677, 0.6138], ["C", 0.8329, 0.5005, 0.6156], ["C", 0.0009, 0.8328, 0.6136], ["C", 0.0007, 0.3363, 0.6137], ["Si", 0.1661, 0.6667, 0.5712], ["Si", 0.3333, 0.9998, 0.571], ["Si", 0.1662, 0.1661, 0.5706], ["Si", 0.3331, 0.4999, 0.5712], ["Si", 0.5005, 0.8337, 0.5714], ["Si", 0.5, 0.3338, 0.5707], ["Si", 0.6669, 0.6669, 0.5716], ["Si", 0.8329, 0.0001, 0.5714], ["Si", 0.6662, 0.1667, 0.5708], ["Si", 0.8334, 0.5001, 0.5716], ["Si", 0.0001, 0.8329, 0.5706], ["Si", 0.0002, 0.3343, 0.5709], ["C", 0.1667, 0.5, 0.5566], ["C", 0.3333, 0.8333, 0.5566], ["C", 0.1667, 1.0, 0.5566], ["C", 0.3333, 0.3333, 0.5566], ["C", 0.5, 0.6667, 0.5566], ["C", 0.5, 0.1667, 0.5566], ["C", 0.6667, 0.5, 0.5566], ["C", 0.8333, 0.8333, 0.5566], ["C", 0.6667, 1.0, 0.5566], ["C", 0.8333, 0.3333, 0.5566], ["C", 0.0, 0.6667, 0.5566], ["C", 0.0, 0.1667, 0.5566], ["Si", 0.1667, 0.5, 0.5132], ["Si", 0.3333, 0.8333, 0.5132], ["Si", 0.1667, 1.0, 0.5132], ["Si", 0.3333, 0.3333, 0.5132], ["Si", 0.5, 0.6667, 0.5132], ["Si", 0.5, 0.1667, 0.5132], ["Si", 0.6667, 0.5, 0.5132], ["Si", 0.8333, 0.8333, 0.5132], ["Si", 0.6667, 1.0, 0.5132], ["Si", 0.8333, 0.3333, 0.5132], ["Si", 0.0, 0.6667, 0.5132], ["Si", 0.0, 0.1667, 0.5132], ["C", 0.1667, 0.6667, 0.4987], ["C", 0.3333, 0.0, 0.4987], ["C", 0.1667, 0.1667, 0.4987], ["C", 0.3333, 0.5, 0.4987], ["C", 0.5, 0.8333, 0.4987], ["C", 0.5, 0.3333, 0.4987], ["C", 0.6667, 0.6667, 0.4987], ["C", 0.8333, 0.0, 0.4987], ["C", 0.6667, 0.1667, 0.4987], ["C", 0.8333, 0.5, 0.4987], ["C", 0.0, 0.8333, 0.4987], ["C", 0.0, 0.3333, 0.4987], ["Si", 0.1667, 0.6667, 0.4554], ["Si", 0.3333, 0.0, 0.4554], ["Si", 0.1667, 0.1667, 0.4554], ["Si", 0.3333, 0.5, 0.4554], ["Si", 0.5, 0.8333, 0.4554], ["Si", 0.5, 0.3333, 0.4554], ["Si", 0.6667, 0.6667, 0.4554], ["Si", 0.8333, 0.0, 0.4554], ["Si", 0.6667, 0.1667, 0.4554], ["Si", 0.8333, 0.5, 0.4554], ["Si", 0.0, 0.8333, 0.4554], ["Si", 0.0, 0.3333, 0.4554], ["C", 1.0, 0.5, 0.4411], ["C", 0.1667, 0.8333, 0.4411], ["C", 0.0, 0.0, 0.4411], ["C", 0.1667, 0.3333, 0.4411], ["C", 0.3333, 0.6667, 0.4411], ["C", 0.3333, 0.1667, 0.4411], ["C", 0.5, 0.5, 0.4411], ["C", 0.6667, 0.8333, 0.4411], ["C", 0.5, 1.0, 0.4411], ["C", 0.6667, 0.3333, 0.4411], ["C", 0.8333, 0.6667, 0.4411], ["C", 0.8333, 0.1667, 0.4411], ["Si", 1.0, 0.5, 0.3977], ["Si", 0.1667, 0.8333, 0.3977], ["Si", 0.0, 0.0, 0.3977], ["Si", 0.1667, 0.3333, 0.3977], ["Si", 0.3333, 0.6667, 0.3977], ["Si", 0.3333, 0.1667, 0.3977], ["Si", 0.5, 0.5, 0.3977], ["Si", 0.6667, 0.8333, 0.3977], ["Si", 0.5, 1.0, 0.3977], ["Si", 0.6667, 0.3333, 0.3977], ["Si", 0.8333, 0.6667, 0.3977], ["Si", 0.8333, 0.1667, 0.3977], ["C", 0.1667, 0.6667, 0.3832], ["C", 0.3333, 0.0, 0.3832], ["C", 0.1667, 0.1667, 0.3832], ["C", 0.3333, 0.5, 0.3832], ["C", 0.5, 0.8333, 0.3832], ["C", 0.5, 0.3333, 0.3832], ["C", 0.6667, 0.6667, 0.3832], ["C", 0.8333, 0.0, 0.3832], ["C", 0.6667, 0.1667, 0.3832], ["C", 0.8333, 0.5, 0.3832], ["C", 0.0, 0.8333, 0.3832], ["C", 0.0, 0.3333, 0.3832], ["H", 0.1667, 0.6667, 0.3586], ["H", 0.3333, 0.0, 0.3586], ["H", 0.1667, 0.1667, 0.3586], ["H", 0.3333, 0.5, 0.3586], ["H", 0.5, 0.8333, 0.3586], ["H", 0.5, 0.3333, 0.3586], ["H", 0.6667, 0.6667, 0.3586], ["H", 0.8333, 0.0, 0.3586], ["H", 0.6667, 0.1667, 0.3586], ["H", 0.8333, 0.5, 0.3586], ["H", 0.0, 0.8333, 0.3586], ["H", 0.0, 0.3333, 0.3586], ["Si", 0.0032, 0.4987, 0.9997], ["Si", 0.1655, 0.8321, 0.0017], ["Si", 0.0013, 0.9959, 0.0013], ["Si", 0.164, 0.3289, 0.0003], ["Si", 0.335, 0.6675, 0.9977], ["Si", 0.3366, 0.1659, 0.0009], ["Si", 0.5006, 0.5005, 0.999], ["Si", 0.6673, 0.8325, 0.9994], ["Si", 0.4997, 0.0028, 0.0009], ["Si", 0.6691, 0.334, 0.0013], ["Si", 0.8377, 0.6701, 0.0015], ["Si", 0.8318, 0.1647, 0.0004], ["C", 0.1697, 0.6662, 0.0139], ["C", 0.3332, 0.9993, 0.0153], ["C", 0.1686, 0.1652, 0.0143], ["C", 0.3328, 0.4996, 0.0131], ["C", 0.5001, 0.8342, 0.0133], ["C", 0.5018, 0.3352, 0.0144], ["C", 0.6666, 0.6658, 0.0142], ["C", 0.8339, 0.9981, 0.0144], ["C", 0.6666, 0.1669, 0.0152], ["C", 0.8358, 0.5007, 0.0142], ["C", 0.0013, 0.8329, 0.0165], ["C", 0.9998, 0.3312, 0.0148], ["Si", 0.1676, 0.6663, 0.0575], ["Si", 0.3333, 0.9999, 0.0582], ["Si", 0.167, 0.1665, 0.0578], ["Si", 0.3332, 0.5003, 0.0571], ["Si", 0.4997, 0.8332, 0.0572], ["Si", 0.5003, 0.3341, 0.0578], ["Si", 0.6664, 0.6665, 0.0576], ["Si", 0.8332, 0.9994, 0.0576], ["Si", 0.6667, 0.1667, 0.0582], ["Si", 0.8338, 0.5, 0.0577], ["Si", 0.0, 0.8333, 0.0587], ["Si", 0.0, 0.333, 0.0578], ["C", 0.1667, 0.5, 0.0721], ["C", 0.3333, 0.8333, 0.0721], ["C", 0.1667, 1.0, 0.0721], ["C", 0.3333, 0.3333, 0.0721], ["C", 0.5, 0.6667, 0.0721], ["C", 0.5, 0.1667, 0.0721], ["C", 0.6667, 0.5, 0.0721], ["C", 0.8333, 0.8333, 0.0721], ["C", 0.6667, 1.0, 0.0721], ["C", 0.8333, 0.3333, 0.0721], ["C", 0.0, 0.6667, 0.0721], ["C", 0.0, 0.1667, 0.0721], ["Si", 0.1667, 0.5, 0.1155], ["Si", 0.3333, 0.8333, 0.1155], ["Si", 0.1667, 1.0, 0.1155], ["Si", 0.3333, 0.3333, 0.1155], ["Si", 0.5, 0.6667, 0.1155], ["Si", 0.5, 0.1667, 0.1155], ["Si", 0.6667, 0.5, 0.1155], ["Si", 0.8333, 0.8333, 0.1155], ["Si", 0.6667, 1.0, 0.1155], ["Si", 0.8333, 0.3333, 0.1155], ["Si", 0.0, 0.6667, 0.1155], ["Si", 0.0, 0.1667, 0.1155], ["C", 0.1667, 0.6667, 0.13], ["C", 0.3333, 0.0, 0.13], ["C", 0.1667, 0.1667, 0.13], ["C", 0.3333, 0.5, 0.13], ["C", 0.5, 0.8333, 0.13], ["C", 0.5, 0.3333, 0.13], ["C", 0.6667, 0.6667, 0.13], ["C", 0.8333, 0.0, 0.13], ["C", 0.6667, 0.1667, 0.13], ["C", 0.8333, 0.5, 0.13], ["C", 0.0, 0.8333, 0.13], ["C", 0.0, 0.3333, 0.13], ["Si", 0.1667, 0.6667, 0.1733], ["Si", 0.3333, 0.0, 0.1733], ["Si", 0.1667, 0.1667, 0.1733], ["Si", 0.3333, 0.5, 0.1733], ["Si", 0.5, 0.8333, 0.1733], ["Si", 0.5, 0.3333, 0.1733], ["Si", 0.6667, 0.6667, 0.1733], ["Si", 0.8333, 0.0, 0.1733], ["Si", 0.6667, 0.1667, 0.1733], ["Si", 0.8333, 0.5, 0.1733], ["Si", 0.0, 0.8333, 0.1733], ["Si", 0.0, 0.3333, 0.1733], ["C", 1.0, 0.5, 0.1876], ["C", 0.1667, 0.8333, 0.1876], ["C", 0.0, 0.0, 0.1876], ["C", 0.1667, 0.3333, 0.1876], ["C", 0.3333, 0.6667, 0.1876], ["C", 0.3333, 0.1667, 0.1876], ["C", 0.5, 0.5, 0.1876], ["C", 0.6667, 0.8333, 0.1876], ["C", 0.5, 1.0, 0.1876], ["C", 0.6667, 0.3333, 0.1876], ["C", 0.8333, 0.6667, 0.1876], ["C", 0.8333, 0.1667, 0.1876], ["Si", 1.0, 0.5, 0.2311], ["Si", 0.1667, 0.8333, 0.2311], ["Si", 0.0, 0.0, 0.2311], ["Si", 0.1667, 0.3333, 0.2311], ["Si", 0.3333, 0.6667, 0.2311], ["Si", 0.3333, 0.1667, 0.2311], ["Si", 0.5, 0.5, 0.2311], ["Si", 0.6667, 0.8333, 0.2311], ["Si", 0.5, 1.0, 0.2311], ["Si", 0.6667, 0.3333, 0.2311], ["Si", 0.8333, 0.6667, 0.2311], ["Si", 0.8333, 0.1667, 0.2311], ["C", 0.1667, 0.6667, 0.2455], ["C", 0.3333, 0.0, 0.2455], ["C", 0.1667, 0.1667, 0.2455], ["C", 0.3333, 0.5, 0.2455], ["C", 0.5, 0.8333, 0.2455], ["C", 0.5, 0.3333, 0.2455], ["C", 0.6667, 0.6667, 0.2455], ["C", 0.8333, 0.0, 0.2455], ["C", 0.6667, 0.1667, 0.2455], ["C", 0.8333, 0.5, 0.2455], ["C", 0.0, 0.8333, 0.2455], ["C", 0.0, 0.3333, 0.2455], ["H", 0.1667, 0.6667, 0.2701], ["H", 0.3333, 0.0, 0.2701], ["H", 0.1667, 0.1667, 0.2701], ["H", 0.3333, 0.5, 0.2701], ["H", 0.5, 0.8333, 0.2701], ["H", 0.5, 0.3333, 0.2701], ["H", 0.6667, 0.6667, 0.2701], ["H", 0.8333, 0.0, 0.2701], ["H", 0.6667, 0.1667, 0.2701], ["H", 0.8333, 0.5, 0.2701], ["H", 0.0, 0.8333, 0.2701], ["H", 0.0, 0.3333, 0.2701], ["Nb", 0.0337, 0.8455, 0.9326], ["Sm", 0.0253, 0.381, 0.7684], ["O", 0.6515, 0.9996, 0.8494], ["O", 0.3305, 0.874, 0.7958], ["O", 0.1889, 0.8858, 0.9072], ["O", 0.6616, 0.3585, 0.9065], ["O", 0.4991, 0.4951, 0.6673], ["Sm", 0.3979, 0.7268, 0.7772], ["O", 0.8519, 0.6879, 0.9642], ["O", 0.172, 0.8479, 0.7263], ["O", 0.3945, 0.2186, 0.9065], ["O", 0.4979, 0.0184, 0.9629], ["O", 0.1757, 0.4766, 0.8366], ["O", 0.8802, 0.7713, 0.7242], ["O", 0.6636, 0.8188, 0.9021], ["O", 0.3436, 0.1793, 0.6653], ["O", 0.1566, 0.6049, 0.7738], ["O", 0.7623, 0.1141, 0.7216], ["Sm", 0.5715, 0.7669, 0.8567], ["Nb", 0.5325, 0.3757, 0.877], ["O", 0.8609, 0.2391, 0.9], ["Sm", 0.1165, 0.7824, 0.777], ["Sm", 0.3189, 0.3982, 0.8156], ["O", 0.8251, 0.1598, 0.9635], ["O", 0.5858, 0.157, 0.7818], ["Nb", 0.0386, 0.869, 0.6993], ["O", 0.3446, 0.6691, 0.9594], ["Sm", 0.6856, 0.6669, 0.9303], ["O", 0.3664, 0.3689, 0.7183], ["O", 0.0142, 0.7033, 0.8294], ["O", 0.3905, 0.7544, 0.884], ["O", 0.2514, 0.9737, 0.8506], ["Sm", 0.1909, 0.0976, 0.8784], ["Sm", 0.3946, 0.0915, 0.8135], ["O", 0.8231, 0.8379, 0.8281], ["O", 0.4964, 0.5138, 0.8972], ["O", 0.053, 0.3523, 0.7201], ["Nb", 0.4812, 0.308, 0.6946], ["Nb", 0.7045, 0.0952, 0.7626], ["O", 0.3617, 0.168, 0.9635], ["O", 0.8685, 0.1535, 0.7867], ["Sm", 0.1988, 0.7585, 0.8675], ["O", 0.1506, 0.3104, 0.6653], ["Sm", 0.6385, 0.3782, 0.7635], ["O", 0.4288, 0.299, 0.7882], ["O", 0.7844, 0.592, 0.7869], ["O", 0.154, 0.834, 0.9647], ["Sm", 0.3511, 0.8438, 0.6968], ["Sm", 0.964, 0.1404, 0.6951], ["Sm", 0.8307, 0.3528, 0.6989], ["O", 0.8344, 0.1901, 0.6648], ["Sm", 0.9695, 0.1447, 0.9324], ["O", 0.9998, 0.9775, 0.9077], ["Nb", 0.8268, 0.6656, 0.8256], ["O", 0.4667, 0.6297, 0.8146], ["O", 0.3849, 0.6914, 0.7267], ["O", 0.5637, 0.0778, 0.9067], ["O", 0.0013, 0.9859, 0.6655], ["O", 0.3703, 0.2883, 0.8511], ["Sm", 0.9875, 0.0577, 0.8064], ["O", 0.6593, 0.8238, 0.9619], ["Sm", 0.2587, 0.181, 0.7517], ["O", 0.9005, 0.6752, 0.9103], ["O", 0.0658, 0.5234, 0.8884], ["O", 0.1568, 0.3153, 0.9625], ["Nb", 0.6996, 0.1671, 0.8687], ["O", 0.6656, 0.3261, 0.9629], ["O", 0.6617, 0.4589, 0.7157], ["O", 0.6472, 0.3245, 0.6662], ["O", 0.5771, 0.2293, 0.8517], ["O", 0.0074, 0.496, 0.9629], ["O", 0.1569, 0.2772, 0.7807], ["O", 0.8564, 0.6919, 0.6675], ["O", 0.0062, 0.9882, 0.9637], ["O", 0.0847, 0.0472, 0.7196], ["Sm", 0.8916, 0.4605, 0.9226], ["Sm", 0.6803, 0.6711, 0.6967], ["O", 0.1658, 0.8407, 0.6668], ["O", 0.3248, 0.6691, 0.6656], ["O", 0.0731, 0.1837, 0.8465], ["Sm", 0.2649, 0.4897, 0.6983], ["Nb", 0.0489, 0.3568, 0.8654], ["Nb", 0.5135, 0.1864, 0.9361], ["O", 0.6865, 0.5392, 0.8536], ["O", 0.4542, 0.1809, 0.7264], ["O", 0.9986, 0.5001, 0.6678], ["O", 0.6188, 0.9015, 0.7689], ["Sm", 0.5115, 0.863, 0.928], ["O", 0.147, 0.3102, 0.8998], ["O", 0.67, 0.8291, 0.668], ["O", 0.8205, 0.3536, 0.7513], ["Sm", 0.3096, 0.4757, 0.9311], ["O", 0.4988, 0.5033, 0.9609], ["O", 0.8685, 0.2978, 0.8442], ["O", 0.1529, 0.0079, 0.7882], ["O", 0.4969, 0.0011, 0.6664]]}, "structure_after_r2scan": {"lattice_angstrom": [[9.228, 5.328, 0.0], [-9.228, 5.328, 0.0], [0.0, 0.0, 43.587]], "sites_fractional": [["Si", 0.0037, 0.5038, 0.6303], ["Si", 0.1673, 0.8353, 0.628], ["Si", 0.0026, 0.9991, 0.6269], ["Si", 0.1597, 0.3282, 0.6286], ["Si", 0.3332, 0.6714, 0.6291], ["Si", 0.3322, 0.1681, 0.6267], ["Si", 0.4987, 0.5026, 0.629], ["Si", 0.6702, 0.8402, 0.6305], ["Si", 0.5008, 0.0045, 0.6276], ["Si", 0.6606, 0.3343, 0.6279], ["Si", 0.8364, 0.6721, 0.6295], ["Si", 0.8302, 0.1779, 0.6269], ["C", 0.1672, 0.6694, 0.6144], ["C", 0.3325, 0.0015, 0.6137], ["C", 0.1659, 0.1666, 0.6133], ["C", 0.3305, 0.5007, 0.6158], ["C", 0.5022, 0.836, 0.6149], ["C", 0.4978, 0.3371, 0.6134], ["C", 0.6674, 0.6704, 0.6157], ["C", 0.8356, 0.0069, 0.6155], ["C", 0.6631, 0.1706, 0.6126], ["C", 0.8334, 0.5021, 0.616], ["C", 0.0005, 0.8332, 0.6132], ["C", 0.0004, 0.3383, 0.6134], ["Si", 0.1664, 0.6667, 0.5712], ["Si", 0.3329, 0.9999, 0.5707], ["Si", 0.1664, 0.1666, 0.5705], ["Si", 0.3326, 0.5, 0.5716], ["Si", 0.5005, 0.8334, 0.5714], ["Si", 0.4997, 0.3341, 0.5706], ["Si", 0.6667, 0.6672, 0.5716], ["Si", 0.8336, 0.0012, 0.5714], ["Si", 0.6659, 0.1674, 0.5703], ["Si", 0.8336, 0.5003, 0.5717], ["Si", 0.0001, 0.8328, 0.5705], ["Si", 0.0003, 0.3347, 0.5708], ["C", 0.1667, 0.5, 0.5566], ["C", 0.3333, 0.8333, 0.5566], ["C", 0.1667, 1.0, 0.5566], ["C", 0.3333, 0.3333, 0.5566], ["C", 0.5, 0.6667, 0.5566], ["C", 0.5, 0.1667, 0.5566], ["C", 0.6667, 0.5, 0.5566], ["C", 0.8333, 0.8333, 0.5566], ["C", 0.6667, 1.0, 0.5566], ["C", 0.8333, 0.3333, 0.5566], ["C", 0.0, 0.6667, 0.5566], ["C", 0.0, 0.1667, 0.5566], ["Si", 0.1667, 0.5, 0.5132], ["Si", 0.3333, 0.8333, 0.5132], ["Si", 0.1667, 1.0, 0.5132], ["Si", 0.3333, 0.3333, 0.5132], ["Si", 0.5, 0.6667, 0.5132], ["Si", 0.5, 0.1667, 0.5132], ["Si", 0.6667, 0.5, 0.5132], ["Si", 0.8333, 0.8333, 0.5132], ["Si", 0.6667, 1.0, 0.5132], ["Si", 0.8333, 0.3333, 0.5132], ["Si", 0.0, 0.6667, 0.5132], ["Si", 0.0, 0.1667, 0.5132], ["C", 0.1667, 0.6667, 0.4987], ["C", 0.3333, 0.0, 0.4987], ["C", 0.1667, 0.1667, 0.4987], ["C", 0.3333, 0.5, 0.4987], ["C", 0.5, 0.8333, 0.4987], ["C", 0.5, 0.3333, 0.4987], ["C", 0.6667, 0.6667, 0.4987], ["C", 0.8333, 0.0, 0.4987], ["C", 0.6667, 0.1667, 0.4987], ["C", 0.8333, 0.5, 0.4987], ["C", 0.0, 0.8333, 0.4987], ["C", 0.0, 0.3333, 0.4987], ["Si", 0.1667, 0.6667, 0.4554], ["Si", 0.3333, 0.0, 0.4554], ["Si", 0.1667, 0.1667, 0.4554], ["Si", 0.3333, 0.5, 0.4554], ["Si", 0.5, 0.8333, 0.4554], ["Si", 0.5, 0.3333, 0.4554], ["Si", 0.6667, 0.6667, 0.4554], ["Si", 0.8333, 0.0, 0.4554], ["Si", 0.6667, 0.1667, 0.4554], ["Si", 0.8333, 0.5, 0.4554], ["Si", 0.0, 0.8333, 0.4554], ["Si", 0.0, 0.3333, 0.4554], ["C", 1.0, 0.5, 0.4411], ["C", 0.1667, 0.8333, 0.4411], ["C", 0.0, 0.0, 0.4411], ["C", 0.1667, 0.3333, 0.4411], ["C", 0.3333, 0.6667, 0.4411], ["C", 0.3333, 0.1667, 0.4411], ["C", 0.5, 0.5, 0.4411], ["C", 0.6667, 0.8333, 0.4411], ["C", 0.5, 1.0, 0.4411], ["C", 0.6667, 0.3333, 0.4411], ["C", 0.8333, 0.6667, 0.4411], ["C", 0.8333, 0.1667, 0.4411], ["Si", 1.0, 0.5, 0.3977], ["Si", 0.1667, 0.8333, 0.3977], ["Si", 0.0, 0.0, 0.3977], ["Si", 0.1667, 0.3333, 0.3977], ["Si", 0.3333, 0.6667, 0.3977], ["Si", 0.3333, 0.1667, 0.3977], ["Si", 0.5, 0.5, 0.3977], ["Si", 0.6667, 0.8333, 0.3977], ["Si", 0.5, 1.0, 0.3977], ["Si", 0.6667, 0.3333, 0.3977], ["Si", 0.8333, 0.6667, 0.3977], ["Si", 0.8333, 0.1667, 0.3977], ["C", 0.1667, 0.6667, 0.3832], ["C", 0.3333, 0.0, 0.3832], ["C", 0.1667, 0.1667, 0.3832], ["C", 0.3333, 0.5, 0.3832], ["C", 0.5, 0.8333, 0.3832], ["C", 0.5, 0.3333, 0.3832], ["C", 0.6667, 0.6667, 0.3832], ["C", 0.8333, 0.0, 0.3832], ["C", 0.6667, 0.1667, 0.3832], ["C", 0.8333, 0.5, 0.3832], ["C", 0.0, 0.8333, 0.3832], ["C", 0.0, 0.3333, 0.3832], ["H", 0.1667, 0.6667, 0.3586], ["H", 0.3333, 0.0, 0.3586], ["H", 0.1667, 0.1667, 0.3586], ["H", 0.3333, 0.5, 0.3586], ["H", 0.5, 0.8333, 0.3586], ["H", 0.5, 0.3333, 0.3586], ["H", 0.6667, 0.6667, 0.3586], ["H", 0.8333, 0.0, 0.3586], ["H", 0.6667, 0.1667, 0.3586], ["H", 0.8333, 0.5, 0.3586], ["H", 0.0, 0.8333, 0.3586], ["H", 0.0, 0.3333, 0.3586], ["Si", 0.0032, 0.4995, 0.0004], ["Si", 0.1662, 0.8291, 0.0034], ["Si", 0.0046, 0.9928, 0.0015], ["Si", 0.1604, 0.3259, 0.9991], ["Si", 0.3314, 0.6626, 0.9982], ["Si", 0.3339, 0.1644, 0.0018], ["Si", 0.4966, 0.4982, 0.9979], ["Si", 0.6693, 0.8328, 0.9984], ["Si", 0.4975, 0.0009, 0.0014], ["Si", 0.6648, 0.3309, 0.0016], ["Si", 0.8349, 0.6657, 0.0014], ["Si", 0.8319, 0.1696, 0.9997], ["C", 0.1692, 0.664, 0.0152], ["C", 0.3323, 0.9985, 0.0159], ["C", 0.1673, 0.1643, 0.0145], ["C", 0.33, 0.4956, 0.0129], ["C", 0.5002, 0.8324, 0.0126], ["C", 0.4996, 0.3342, 0.0143], ["C", 0.6651, 0.6646, 0.0134], ["C", 0.8361, 0.0005, 0.0128], ["C", 0.665, 0.1652, 0.0152], ["C", 0.8331, 0.4974, 0.0143], ["C", 0.9993, 0.8283, 0.0168], ["C", 0.9991, 0.3314, 0.0148], ["Si", 0.1674, 0.6656, 0.058], ["Si", 0.3332, 0.9998, 0.0586], ["Si", 0.1668, 0.1666, 0.0579], ["Si", 0.3324, 0.4991, 0.0569], ["Si", 0.4998, 0.8329, 0.057], ["Si", 0.4999, 0.3341, 0.0578], ["Si", 0.6659, 0.6661, 0.0572], ["Si", 0.8338, 0.0002, 0.0571], ["Si", 0.6666, 0.1664, 0.0581], ["Si", 0.8332, 0.4994, 0.0578], ["Si", 0.9995, 0.8323, 0.0589], ["Si", 0.0, 0.333, 0.0577], ["C", 0.1667, 0.5, 0.0721], ["C", 0.3333, 0.8333, 0.0721], ["C", 0.1667, 1.0, 0.0721], ["C", 0.3333, 0.3333, 0.0721], ["C", 0.5, 0.6667, 0.0721], ["C", 0.5, 0.1667, 0.0721], ["C", 0.6667, 0.5, 0.0721], ["C", 0.8333, 0.8333, 0.0721], ["C", 0.6667, 1.0, 0.0721], ["C", 0.8333, 0.3333, 0.0721], ["C", 0.0, 0.6667, 0.0721], ["C", 0.0, 0.1667, 0.0721], ["Si", 0.1667, 0.5, 0.1155], ["Si", 0.3333, 0.8333, 0.1155], ["Si", 0.1667, 1.0, 0.1155], ["Si", 0.3333, 0.3333, 0.1155], ["Si", 0.5, 0.6667, 0.1155], ["Si", 0.5, 0.1667, 0.1155], ["Si", 0.6667, 0.5, 0.1155], ["Si", 0.8333, 0.8333, 0.1155], ["Si", 0.6667, 1.0, 0.1155], ["Si", 0.8333, 0.3333, 0.1155], ["Si", 0.0, 0.6667, 0.1155], ["Si", 0.0, 0.1667, 0.1155], ["C", 0.1667, 0.6667, 0.13], ["C", 0.3333, 0.0, 0.13], ["C", 0.1667, 0.1667, 0.13], ["C", 0.3333, 0.5, 0.13], ["C", 0.5, 0.8333, 0.13], ["C", 0.5, 0.3333, 0.13], ["C", 0.6667, 0.6667, 0.13], ["C", 0.8333, 0.0, 0.13], ["C", 0.6667, 0.1667, 0.13], ["C", 0.8333, 0.5, 0.13], ["C", 0.0, 0.8333, 0.13], ["C", 0.0, 0.3333, 0.13], ["Si", 0.1667, 0.6667, 0.1733], ["Si", 0.3333, 0.0, 0.1733], ["Si", 0.1667, 0.1667, 0.1733], ["Si", 0.3333, 0.5, 0.1733], ["Si", 0.5, 0.8333, 0.1733], ["Si", 0.5, 0.3333, 0.1733], ["Si", 0.6667, 0.6667, 0.1733], ["Si", 0.8333, 0.0, 0.1733], ["Si", 0.6667, 0.1667, 0.1733], ["Si", 0.8333, 0.5, 0.1733], ["Si", 0.0, 0.8333, 0.1733], ["Si", 0.0, 0.3333, 0.1733], ["C", 1.0, 0.5, 0.1876], ["C", 0.1667, 0.8333, 0.1876], ["C", 0.0, 0.0, 0.1876], ["C", 0.1667, 0.3333, 0.1876], ["C", 0.3333, 0.6667, 0.1876], ["C", 0.3333, 0.1667, 0.1876], ["C", 0.5, 0.5, 0.1876], ["C", 0.6667, 0.8333, 0.1876], ["C", 0.5, 1.0, 0.1876], ["C", 0.6667, 0.3333, 0.1876], ["C", 0.8333, 0.6667, 0.1876], ["C", 0.8333, 0.1667, 0.1876], ["Si", 1.0, 0.5, 0.2311], ["Si", 0.1667, 0.8333, 0.2311], ["Si", 0.0, 0.0, 0.2311], ["Si", 0.1667, 0.3333, 0.2311], ["Si", 0.3333, 0.6667, 0.2311], ["Si", 0.3333, 0.1667, 0.2311], ["Si", 0.5, 0.5, 0.2311], ["Si", 0.6667, 0.8333, 0.2311], ["Si", 0.5, 1.0, 0.2311], ["Si", 0.6667, 0.3333, 0.2311], ["Si", 0.8333, 0.6667, 0.2311], ["Si", 0.8333, 0.1667, 0.2311], ["C", 0.1667, 0.6667, 0.2455], ["C", 0.3333, 0.0, 0.2455], ["C", 0.1667, 0.1667, 0.2455], ["C", 0.3333, 0.5, 0.2455], ["C", 0.5, 0.8333, 0.2455], ["C", 0.5, 0.3333, 0.2455], ["C", 0.6667, 0.6667, 0.2455], ["C", 0.8333, 0.0, 0.2455], ["C", 0.6667, 0.1667, 0.2455], ["C", 0.8333, 0.5, 0.2455], ["C", 0.0, 0.8333, 0.2455], ["C", 0.0, 0.3333, 0.2455], ["H", 0.1667, 0.6667, 0.2701], ["H", 0.3333, 0.0, 0.2701], ["H", 0.1667, 0.1667, 0.2701], ["H", 0.3333, 0.5, 0.2701], ["H", 0.5, 0.8333, 0.2701], ["H", 0.5, 0.3333, 0.2701], ["H", 0.6667, 0.6667, 0.2701], ["H", 0.8333, 0.0, 0.2701], ["H", 0.6667, 0.1667, 0.2701], ["H", 0.8333, 0.5, 0.2701], ["H", 0.0, 0.8333, 0.2701], ["H", 0.0, 0.3333, 0.2701], ["Nb", 0.0302, 0.8106, 0.9354], ["Sm", 0.012, 0.3641, 0.7689], ["O", 0.5902, 0.9416, 0.8483], ["O", 0.3022, 0.833, 0.7858], ["O", 0.1932, 0.8796, 0.9101], ["O", 0.6367, 0.3544, 0.9073], ["O", 0.4998, 0.4997, 0.6674], ["Sm", 0.4057, 0.7062, 0.7726], ["O", 0.8477, 0.675, 0.9637], ["O", 0.1932, 0.8897, 0.7231], ["O", 0.37, 0.1842, 0.9054], ["O", 0.4922, 0.0171, 0.9633], ["O", 0.123, 0.4193, 0.8347], ["O", 0.9062, 0.711, 0.7243], ["O", 0.6428, 0.7897, 0.9013], ["O", 0.3381, 0.1778, 0.6644], ["O", 0.1689, 0.5863, 0.7495], ["O", 0.6877, 0.0514, 0.7211], ["Sm", 0.5273, 0.7029, 0.8576], ["Nb", 0.4959, 0.3331, 0.875], ["O", 0.8274, 0.1695, 0.8968], ["Sm", 0.0789, 0.7421, 0.7639], ["Sm", 0.2784, 0.3433, 0.8134], ["O", 0.826, 0.1815, 0.9623], ["O", 0.5551, 0.1164, 0.7817], ["Nb", 0.025, 0.8469, 0.6955], ["O", 0.3349, 0.6585, 0.9603], ["Sm", 0.6762, 0.6353, 0.9278], ["O", 0.3324, 0.3422, 0.7165], ["O", 0.9652, 0.616, 0.8389], ["O", 0.349, 0.6859, 0.8906], ["O", 0.203, 0.9002, 0.8496], ["Sm", 0.1512, 0.0398, 0.8781], ["Sm", 0.3484, 0.0306, 0.8122], ["O", 0.8077, 0.7908, 0.8312], ["O", 0.4632, 0.4834, 0.8909], ["O", 0.0038, 0.3097, 0.7193], ["Nb", 0.4681, 0.3092, 0.6942], ["Nb", 0.6862, 0.0738, 0.7635], ["O", 0.3523, 0.1644, 0.9639], ["O", 0.8507, 0.1463, 0.7881], ["Sm", 0.1419, 0.694, 0.8763], ["O", 0.1369, 0.3037, 0.6653], ["Sm", 0.6114, 0.3505, 0.7644], ["O", 0.3885, 0.2441, 0.7858], ["O", 0.8042, 0.5778, 0.7846], ["O", 0.162, 0.823, 0.9664], ["Sm", 0.3926, 0.8698, 0.6993], ["Sm", 0.9091, 0.0985, 0.6929], ["Sm", 0.8251, 0.3675, 0.6982], ["O", 0.8192, 0.2019, 0.6635], ["Sm", 0.941, 0.0936, 0.934], ["O", 0.9518, 0.9025, 0.9095], ["Nb", 0.8057, 0.6174, 0.8259], ["O", 0.4279, 0.581, 0.8111], ["O", 0.4556, 0.686, 0.7226], ["O", 0.5486, 0.0666, 0.9072], ["O", 0.0094, 0.9852, 0.6646], ["O", 0.3317, 0.2301, 0.8496], ["Sm", 0.9306, 0.9966, 0.8003], ["O", 0.6736, 0.8325, 0.9606], ["Sm", 0.2251, 0.1252, 0.746], ["O", 0.9368, 0.6331, 0.9113], ["O", 0.0585, 0.4464, 0.8948], ["O", 0.1414, 0.3035, 0.9616], ["Nb", 0.6619, 0.1156, 0.867], ["O", 0.6543, 0.3192, 0.963], ["O", 0.6392, 0.4577, 0.7178], ["O", 0.6404, 0.3318, 0.6656], ["O", 0.5482, 0.1914, 0.8523], ["O", 0.0107, 0.5027, 0.9636], ["O", 0.1222, 0.2311, 0.7758], ["O", 0.8518, 0.6937, 0.6674], ["O", 0.0193, 0.9744, 0.9645], ["O", 0.0045, 0.987, 0.7219], ["Sm", 0.8635, 0.3892, 0.9274], ["Sm", 0.6498, 0.6741, 0.7017], ["O", 0.1664, 0.8365, 0.6661], ["O", 0.3304, 0.6785, 0.6668], ["O", 0.0303, 0.1305, 0.843], ["Sm", 0.2278, 0.4825, 0.7004], ["Nb", 0.0082, 0.2854, 0.8642], ["Nb", 0.4957, 0.1754, 0.9369], ["O", 0.6319, 0.4836, 0.8457], ["O", 0.4542, 0.1755, 0.7237], ["O", 0.0123, 0.5059, 0.668], ["O", 0.6441, 0.8862, 0.775], ["Sm", 0.4977, 0.8442, 0.9294], ["O", 0.1142, 0.2374, 0.8978], ["O", 0.6863, 0.8495, 0.6682], ["O", 0.7916, 0.3142, 0.7516], ["Sm", 0.2653, 0.4635, 0.9235], ["O", 0.493, 0.5001, 0.96], ["O", 0.8297, 0.2526, 0.8442], ["O", 0.1121, 0.9536, 0.786], ["O", 0.5028, 0.0131, 0.6643]]}, "definitions": "The barrier for holes is the channel's valence edge less the insulator's, and that for electrons is the insulator's conduction edge less the channel's. By our own rule, the glass's valence edge passes over one filled level for every 20 anions, which in oxides usually puts it 0.2 to 0.7 eV under the highest, and with nitrogen can put it further. Its conduction edge passes over up to as many empty levels that are spread over fewer than ten atoms.", "run_times": ["r²SCAN and HSE06 on the channel's crystal in our DFT code (8 atoms): 8 s on 16 vCPUs (Intel Xeon).", "melt, quench and vibrations of the glass with PET-MAD, 6 runs (95 atoms): 2,011 to 2,158 s each on 4 vCPUs (AMD EPYC).", "r²SCAN relaxation of the glass in our DFT code, 6 runs (95 atoms): 299 to 763 s each on 16 vCPUs (Intel Xeon).", "levels of the glass in our DFT code, once with HSE06 and twice with dielectric-dependent PBE0, 6 runs (95 atoms): 316 to 429 s each on 16 vCPUs (Intel Xeon).", "melt and quench of the insulator on the channel with PET-MAD, 10 runs (264 atoms): 1,079 to 1,753 s each on 16 vCPUs (AMD EPYC, Intel Xeon).", "r²SCAN relaxation of the stack in our DFT code, 10 runs (360 atoms): 222 to 527 s each on 16 vCPUs (Intel Xeon)."]}